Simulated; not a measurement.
{"formula": "K2NaPbF6", "space_group": "P2_1/c", "property": "band gap", "method": {"name": "HSE06, without phonons or spin–orbit coupling, but for the values that name the coupling", "program": "dft", "known_error": "We have no test on such magnets, and in our tests on 44 magnetic insulators of 3d metals HSE06 missed the measured gap by 0.7 eV on average."}, "notes": ["That is with the moments along c, and is only an estimate, since a magnet's band edges may be other states in the two methods.", "Coordinates of k are in the reciprocal axes of the conventional cell.", "The remaining notes are on the crystal's structure and ground state.", "r²SCAN can choose the wrong magnetic order, or give one to a crystal that really has none."], "caution": "The crystal's structure or ground state is in some doubt; see the notes after the results.", "structure": {"cell": {"a": 6.134, "b": 6.287, "c": 10.604, "beta": 124.77}, "sites": [["K", "4e", 0.2347, 0.049, 0.7484], ["Na", "2a", 0, 0, 0], ["Pb", "2d", 0.5, 0, 0.5], ["F", "4e", 0.1625, 0.2042, 0.4545], ["F", "4e", 0.2486, 0.7112, 0.4509], ["F", "4e", 0.3411, 0.0313, 0.2515]], "relaxed_in": "r²SCAN", "starting_structure": "a calculated one from the Alexandria database"}, "values": {"band_gap_eV": 1.31, "gap_type": "indirect", "valence_top_at": "zone-boundary point k = (0.5, 0.5, 0)", "conduction_bottom_at": "zone-boundary point k = (0, 0, 0.5)", "least_direct_gap_eV": 1.55, "least_direct_gap_at": "zone-boundary point k = (0, 0, 0.5)", "band_gap_with_spin_orbit_eV": 1.31, "sizes_of_the_largest_moments_within_atomic_spheres_μB": {"Pb": 0.19, "F": 0.1}}, "ground_state": {"method": "r²SCAN", "program": "dft", "energy_above_hull_meV_per_atom": 56, "band_gap_eV": 0.42, "band_gap_with_spin_orbit_eV": 0.42, "magnetic_order": "antiferromagnetic"}, "notes_on_the_results": {"notes": ["Spin–orbit coupling doesn't change the gap in r²SCAN on this structure, and so is taken not to change HSE06's.", "The coupling changes the ground state's gap by at most a third, and on average narrows its direct gaps by under a third of the least one, so the bands are taken not to be inverted by it.", "The remaining notes are on the crystal's structure and ground state.", "By the formula's charges, its Pb has a partly filled s shell, so in the real crystal those ions may split into two valences, and have no moments. In our tests the lowest forms of BaBiO₃, SrBiO₃ and BiO₂ had two Bi sites and no moments."]}, "run_times": {"this_property": ["HSE06 single point with band energies (20 atoms, 24 k-points, bands at 5 k-points, spin-polarised): 70 s on 16 vCPUs (Intel Xeon)."]}}